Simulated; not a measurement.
{"formula": "Sr2MnGaTe5", "space_group": "Cmc2_1", "property": "lattice thermal conductivity", "of": {"temperature_K": 300}, "method": {"name": "the phonons' Boltzmann equation with three-phonon, four-phonon and isotope scattering but none by electrons or spins, and wave-like tunnelling between branches, on forces from r²SCAN+rVV10", "program": "The DFT code, phono3py 4.13 and FourPhonon 1.3, with our own scripts for the force constants", "known_error": "In our test on six metals, against the lattice's part in published calculations that have the electrons' scattering, three came within 15% and three were about 2 to 4 times too high, and four carbides and nitrides that we checked for their high values were 4 to 9 times too high."}, "notes": ["The crystal is taken as perfectly ordered, and any mixing of its elements on one kind of site, as in a solid solution, would usually lower the conductivity, and greatly if their masses differ widely.", "The conductivity is a mean over directions, for the perfect lattice as it is at 0 K, whether or not that survives to this temperature.", "The force constants were fitted to the forces in 78 randomly displaced supercells, without the long-range forces of Born charges, which need a gap.", "The forces are those of the ferromagnetic state that was calculated, at 0 K. Heat that the spins carry is left out, and so is their scattering of phonons. That scattering would lower the lattice's part, above all where the spins are disordered.", "The strongest bonds set the cubic forces' share, which says little of a loosely held atom.", "The carriers' medians are weighted by the heat that each mode carries, and that of the free path needn't be the product of the other two. These medians follow whichever modes still carry the heat, so more scattering can raise them.", "The carriers' speed along a direction is only its part that way, and the figures that name no direction are of the mean.", "Branches are counted from the lowest at each wavevector.", "The phonons' mesh has 390 wavevectors, and a listed mode's share of the heat is that of all its equivalent wavevectors together. The modes nearest Γ also stand for the longer waves that the mesh misses, so their shares, and those of the lowest frequencies, depend on the mesh.", "Tunnelling between branches is in the conductivity, and is left out of the shares of the heat and of the medians.", "An element's sites are numbered in the order in which the structure lists them.", "The heat capacity and the diffusivity too are the vibrations' alone.", "The supercells' electrons are smeared by 0.2 eV, which weakens any anomaly that comes from the Fermi surface.", "Wavevectors q are in the reciprocal axes of the conventional cell. After ≡ comes the shortest equivalent one.", "The values leave out spin–orbit coupling.", "The remaining notes are on the crystal's structure and ground state.", "r²SCAN+rVV10 can give a metal moments that are too large, or that the real one lacks, and can choose the wrong order."], "caution": "The crystal's structure or ground state is in some doubt; see the notes after the results.", "structure": {"cell": {"a": 4.248, "b": 20.368, "c": 13.264}, "sites": [["Sr", "4a", 0, 0.1109, 0], ["Sr", "4a", 0, 0.1178, 0.3648], ["Mn", "4a", 0, 0.2279, 0.631], ["Ga", "4a", 0, 0.4301, 0.2139], ["Te", "4a", 0, 0.0459, 0.6024], ["Te", "4a", 0, 0.2772, 0.9928], ["Te", "4a", 0, 0.3032, 0.2614], ["Te", "4a", 0, 0.3593, 0.678], ["Te", "4a", 0, 0.4894, 0.385]], "relaxed_in": "r²SCAN+rVV10", "starting_structure": "a calculated one from the Alexandria database"}, "values": {"conductivity_W_per_m_K": 0.81, "conductivity_by_axis_W_per_m_K": {"a": 1.5, "b": 0.42, "c": 0.48}, "isotopically_pure_conductivity_W_per_m_K": 0.81, "conductivity_in_100_nm_grains_W_per_m_K": 0.7, "conductivity_by_axis_within_one_100_nm_grain_W_per_m_K": {"a": 1.3, "b": 0.35, "c": 0.42}, "frequency_below_which_heat_is_carried_in_100_nm_grains_cm-1": {"50%": 42, "90%": 89}, "percent_of_heat_by_the_lowest_three_branches_in_100_nm_grains": 39, "lattice_thermal_diffusivity_mm2_per_s": 0.64, "isochoric_heat_capacity_MJ_per_m3_K": 1.26, "heat_carriers": {"median_free_path_nm": 6.9, "median_speed_km_per_s": 1.1, "median_lifetime_ps": 6.2, "percent_of_heat_capacity_that_carries_half_the_heat": 2.8}, "heat_carriers_along_the_best_direction": {"median_speed_km_per_s": 1.1, "median_lifetime_ps": 5.8, "percent_of_heat_capacity_that_carries_half_the_heat": 2.6}, "heat_carriers_along_the_worst_direction": {"median_speed_km_per_s": 0.86, "median_lifetime_ps": 13, "percent_of_heat_capacity_that_carries_half_the_heat": 0.21}, "frequency_below_which_heat_is_carried_cm-1": {"50%": 36, "90%": 84}, "percent_of_heat_by_frequency_cm-1": {"0 to 20": 26, "20 to 40": 27, "40 to 60": 23, "60 to 80": 12, "80 to 100": 5, "100 to 120": 2, "over 120": 5}, "percent_of_heat_by_branch": {"1": 16, "2": 18, "3": 12, "4": 4, "5": 4, "6": 4, "7 to 54": 41}, "modes_that_carry_the_most_heat": [{"branch": 3, "at": "q = (1/13, 0, 0)", "equivalent_wavevectors": 2, "frequency_cm-1": 21, "speed_km_per_s": 3.0, "lifetime_ps": 22, "percent_of_heat": 2.5}, {"branch": 1, "at": "q = (1/13, 0, 0)", "equivalent_wavevectors": 2, "frequency_cm-1": 11, "speed_km_per_s": 1.8, "lifetime_ps": 63, "percent_of_heat": 2.4}, {"branch": 2, "at": "q = (0, 1/3, 0)", "equivalent_wavevectors": 2, "frequency_cm-1": 9, "speed_km_per_s": 1.7, "lifetime_ps": 73, "percent_of_heat": 2.2}, {"branch": 2, "at": "q = (0, 1/3, 1/5)", "equivalent_wavevectors": 4, "frequency_cm-1": 13, "speed_km_per_s": 1.7, "lifetime_ps": 36, "percent_of_heat": 1.9}, {"branch": 1, "at": "q = (1/13, 0, 1/5)", "equivalent_wavevectors": 4, "frequency_cm-1": 12, "speed_km_per_s": 1.6, "lifetime_ps": 39, "percent_of_heat": 1.9}, {"branch": 2, "at": "q = (1/13, 0, 1/5)", "equivalent_wavevectors": 4, "frequency_cm-1": 13, "speed_km_per_s": 1.6, "lifetime_ps": 32, "percent_of_heat": 1.6}, {"branch": 2, "at": "q = (0, 0, 1/5)", "equivalent_wavevectors": 2, "frequency_cm-1": 10, "speed_km_per_s": 1.9, "lifetime_ps": 46, "percent_of_heat": 1.5}, {"branch": 2, "at": "q = (1/13, 0, 0)", "equivalent_wavevectors": 2, "frequency_cm-1": 11, "speed_km_per_s": 1.9, "lifetime_ps": 32, "percent_of_heat": 1.4}], "heat_capacity_weighted_anharmonic_linewidth_percent_of_frequency": 2.6, "cubic_forces_at_classical_thermal_displacements_percent_of_harmonic": 23, "four_phonon_percent_of_heat_carrying_phonons_scattering": 13, "tunnelling_percent_of_conductivity": 18}, "ground_state": {"method": "r²SCAN+rVV10", "program": "dft", "energy_above_hull_meV_per_atom": 70, "magnetic_order": "ferromagnetic", "kind_of_order_is_decided_in_this_method": false}, "notes_on_the_results": {"notes": ["In r²SCAN+rVV10 the crystal has no gap, or one of under 0.1 eV. Heat that electrons carry, which is most of a good metal's, is left out, and so is their scattering of phonons. In our test, InAs, InSb and black phosphorus, whose calculated gaps are under 0.1 eV, came within 13% of their measured conductivities. Cu, TiC and θ-TaN came within 15% of the lattice's part in published calculations that have that scattering, but W was 4 times as high. Al was about 2 to 3.5 times as high as published even without it. TiN, HfN, TaC and NbC, which were checked for their high values, were 4 to 9 times as high as published lattice parts.", "The conductivity would be 15% higher without four-phonon scattering, and 4% lower in the relaxation-time approximation.", "Our own correction for the longest sound waves, which phono3py's mesh samples poorly, gives 9% of the conductivity.", "The grains' walls are taken to scatter every phonon. The conductivity in grains includes 0.14 W/(m K) of tunnelling, which was calculated again with the walls' scattering added to the modes' widths. The values by axis within one grain include tunnelling.", "Tunnelling isn't calculated again for the mean values without four-phonon scattering and with one isotope of each element, but is held at 0.14 W/(m K).", "By the fitted force constants, the lowest optical mode at Γ is 27 cm⁻¹, with 67% of its kinetic energy on Te (21% on Te2 and 19% on Te3) and 21% on Sr (19% on Sr1); and the lowest mode of the waves that double the cell, at the zone-boundary point q = (1, 0, 0) ≡ (0, 1, 0), is 10 cm⁻¹, with 61% of its kinetic energy on Te (22% on Te4 and 16% on Te5) and 32% on Sr (22% on Sr1). Under 40 cm⁻¹ the fit can be off by tens of cm⁻¹, and can hide a weak instability. A mode can be low because its atoms are heavy, so these shares needn't show which atom is held most loosely.", "A separate calculation of its harmonic spectrum, by frozen waves, found no imaginary mode at its own wavevectors.", "The remaining notes are on the crystal's structure and ground state.", "The magnetic order is undecided, since the lowest states are too close to rank with confidence."]}, "run_times": {"this_property": ["Drawing of randomly displaced supercells: 1 s on 4 vCPUs (AMD EPYC).", "r²SCAN+rVV10 single point, 82 runs (spin-polarised): from 38 s (54 atoms, 2×2×2 k-mesh) to 6.5 min (72 atoms, 12 k-points) on 16 vCPUs, summing to 3.4 h.", "phono3py and FourPhonon, phonon Boltzmann transport with three-phonon scattering and randomly sampled four-phonon processes, after a fit of force constants to given forces (18 atoms, 390 three-phonon q-points): 4.5 min on 16 vCPUs (AMD EPYC).", "Together these used 55 vCPU-hours."]}}